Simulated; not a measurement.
{"formula": "BaAs2", "space_group": "P2_1/c", "property": "point defect", "of": {"defect": "As vacancy", "site_is_one_of": [["As", "4e", 0.1598, 0.7011, 0.3409], ["As", "4e", 0.3217, 0.6195, 0.9584], ["As", "4e", 0.4427, 0.5959, 0.3134]]}, "method": {"name": "r²SCAN+rVV10 supercell at one k-point, searched from several starting structures in PBEsol, corrected for its size, and set against HSE06's band edges", "program": "VASP 6.6.1, with our DFT code for the band edges and the permittivity, and pydefect 0.10.1 for the correction"}, "caution": "Some of these results are doubtful; see the notes after them.", "values": {"stable_charges": null, "transition_levels": null, "formation_energy_with_fermi_level_at_valence_band_top_eV": null, "formation_energy_with_fermi_level_in_mid_gap_eV": null}, "structure": {"cell": {"a": 6.603, "b": 12.655, "c": 8.099, "beta": 127.42}, "sites": [["Ba", "2a", 0, 0, 0], ["Ba", "4e", 0.2779, 0.1679, 0.6729], ["As", "4e", 0.1598, 0.7011, 0.3409], ["As", "4e", 0.3217, 0.6195, 0.9584], ["As", "4e", 0.4427, 0.5959, 0.3134]], "relaxed_in": "r²SCAN+rVV10", "starting_structure": "a guess, made by putting other elements into another crystal's structure, and relaxing or resizing it with learned potentials"}, "ground_state": {"method": "r²SCAN+rVV10", "program": "our DFT code", "energy_above_hull_meV_per_atom": 1, "magnetic_order": "none"}, "notes_on_the_results": {"notes": ["By its imaginary polar vibration the perfect crystal would distort at 0 K, and these numbers are for the undistorted form.", "Charges from +3 to −1 were calculated, in a supercell of 54 atoms whose images lie 10.5 Å apart. There, at one mean-value k-point, away from Γ, VASP relaxed eleven defect structures with PBEsol, and then, with r²SCAN+rVV10, the best at each charge that the defect held. A relaxation stops, often at its first step in the second functional, once it is predicted to gain under 4 meV more in the first or 8 meV in the second, and that gain is counted. One that runs out of steps may have up to 50 meV left. The size correction (after Kumagai and Oba) uses a static permittivity taken as 16 to 21 by axis. In our DFT code's perturbation theory with r²SCAN a polar vibration is imaginary, at 21i cm⁻¹, so the crystal has no static permittivity of its own, and that vibration is taken as real and very soft.", "The band edges are HSE06's, by our DFT code, 0.9 eV apart. Aligned by the mean electrostatic potential, HSE06's valence-band top lies 0.19 eV below r²SCAN+rVV10's, and its conduction-band bottom 0.16 eV above r²SCAN+rVV10's, whose gap is 0.57 eV with the supercell's settings. Unless it is said below, a deep level stays put while those edges move, so its depth changes by that edge's shift.", "The defect's levels aren't settled, since at a charge of +3, +1 and −1 the whole cell rearranged. Started from the same rearrangement, the perfect supercell falls by 0.20 eV in PBEsol, so at the search's rough settings the crystal itself isn't stable.", "These further numbers aren't settled. States at a charge of +1 and −1 aren't counted, since the whole cell rearranged. If they are counted, then by r²SCAN+rVV10's own states, at +1 and −1, (+1/−1) lies 0.44 eV below the conduction-band bottom. A rearranged cell's energy may include the 0.20 eV that the perfect supercell gains too. The formation energy in mid-gap is then 0.50 eV, under the conditions of growth that favour the defect most.", "Another form of this crystal is 4 meV per atom lower, so this one may be unstable to a distortion that this supercell can't hold.", "The remaining notes are on the crystal's structure and ground state.", "At its size, the gap in r²SCAN+rVV10 is typically 20 to 40% too narrow, by our tests, and can be under half the real one."], "on_the_method": {"known_error": "This sort of defect wasn't checked systematically, but donors' levels deeper than 0.1 eV were 0.4 eV from measured ones on average, and anion vacancies' 0.6 eV; formation energies were 0.5 eV off for Schottky and Frenkel pairs, nearly all in halides, and a like calculation of neutral oxygen vacancies was 0.8 eV off."}}, "run_times": {"this_property": ["Our DFT code, r²SCAN single point (18 atoms, 18 k-points): 16 s on 4 vCPUs (AMD EPYC).", "Our DFT code, r²SCAN single point (18 atoms, 80 k-points): 15 s on 16 vCPUs (AMD EPYC).", "Our DFT code, r²SCAN single point with band energies, 2 runs (18 atoms, 48 k-points): 17 s (bands at 15 k-points) and 42 s (bands at 108 k-points) on 16 vCPUs (AMD EPYC).", "Our DFT code, r²SCAN single point with band energies (18 atoms, 40 k-points, bands at 4 k-points): 28 s on 4 vCPUs (AMD EPYC).", "Our DFT code, HSE06 single point with band energies (18 atoms, 32 k-points, bands at 3 k-points): 5.4 min on 32 vCPUs (AMD EPYC).", "Our DFT code, r²SCAN DFPT Γ-point phonons, permittivity and Born charges with their ground state (18 atoms, 80 k-points, further k-points of its own for the field's response): 7.2 min on 16 vCPUs (AMD EPYC).", "Our DFT code, r²SCAN DFPT Γ-point phonons with their ground state (18 atoms, 288 k-points): 7.3 min on 16 vCPUs (AMD EPYC).", "pydefect, finite-size charge corrections, 13 runs: 1 to 4 s each on 4 vCPUs, summing to 29 s.", "Its runs, timed or not, include those on the perfect crystal, and any on an element, but not those behind its hull of competing phases."]}}